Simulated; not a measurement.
{"formula": "Sr2Ag5In5", "space_group": "Pmmm", "property": "plasma frequency and Fermi velocity", "method": {"name": "r²SCAN", "program": "The DFT code and BoltzTraP2 26.3.1", "known_error": "In our tests on 28 metals, its plasma frequencies missed the measured ones by 13% in the median and were mostly too high, most of all in the magnets Fe and FeSn, at 1.7 and 2.6 times the measured."}, "notes": ["BoltzTraP2 interpolated the bands from 840 irreducible k-points. The sums over the Fermi surface are at 300 K, without spin–orbit coupling. The plasma frequency is Drude's, unscreened. All electrons are taken to have one mean free path λ, which isn't calculated. Correlations that make electrons heavier are left out."], "values": {"plasma_frequency_eV": 5.27, "rms_fermi_velocity_1e5_m_per_s": 8.44, "resistivity_times_mean_free_path_1e-16_ohm_m2": 16.1, "lowest_plasma_frequency_eV": 4.66, "highest_plasma_frequency_eV": 5.7, "resistivity_times_mean_free_path_along_best_axis_1e-16_ohm_m2": 14.0, "resistivity_times_mean_free_path_along_worst_axis_1e-16_ohm_m2": 20.4}, "structure": {"cell": {"a": 4.671, "b": 5.993, "c": 10.239}, "sites": [["Sr", "1a", 0, 0, 0], ["Sr", "1g", 0, 0.5, 0.5], ["Ag", "1d", 0.5, 0, 0.5], ["Ag", "2q", 0, 0, 0.3378], ["Ag", "2r", 0, 0.5, 0.1652], ["In", "1f", 0.5, 0.5, 0], ["In", "4v", 0.5, 0.2508, 0.2604]], "relaxed_in": "r²SCAN", "starting_structure": "a calculated one from the Alexandria database"}, "ground_state": {"method": "r²SCAN", "program": "dft", "energy_above_hull_meV_per_atom": 26, "magnetic_order": "none"}, "notes_on_the_results": {"notes": ["The plasma frequency is 5.70 eV along a, 5.40 along b and 4.66 along c, with a root mean square of 5.27. On their own k-mesh, these sums have 0.36 states per eV and atom at the Fermi level.", "The resistivity times λ is 14.0 × 10⁻¹⁶ Ω m² along a, 15.2 along b and 20.4 along c, with a harmonic mean of 16.1."]}, "run_times": {"this_property": ["r²SCAN single point with band energies, 7 runs (12 atoms, 168 k-points): from 12 s (bands at 60 k-points) to 30 s (bands at 840 k-points) on 16 vCPUs (AMD EPYC), summing to 2.5 min.", "BoltzTraP2, band interpolation and Boltzmann transport, 4 runs (12 atoms): from 10 s (8 bands, 144 irreducible k-points) to 17 s (10 bands, 840 irreducible k-points) on 4 vCPUs (Intel Xeon), summing to 52 s.", "Together these used 43 vCPU-minutes."]}}